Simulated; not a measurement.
{"formula": "Na2CaMgBi2", "space_group": "Pmc2_1", "property": "spin–orbit splittings at the band edges", "method": {"name": "r²SCAN with spin–orbit coupling", "program": "dft", "known_error": "In our tests on 11 semiconductors with no atom heavier than tellurium, r²SCAN's split-off energies were typically 5% under the measured ones (in Carrier and Wei, arXiv:cond-mat/0403409), while its gaps are usually too narrow, and its spin splittings have had only one test against measurement (Sakano et al., arXiv:1205.3005)."}, "notes": ["The bands, and so the gap, were made self-consistent with spin–orbit coupling, with no atom moved.", "Coordinates of k are in the reciprocal axes of the conventional cell.", "The remaining notes are on the crystal's structure and ground state.", "The ground state's two gaps alone don't show whether spin–orbit coupling has inverted the bands.", "Without spin–orbit coupling, the gap in r²SCAN+rVV10 of a compound of Pb, Bi or Po can be far wider than the real one, as it is in PbTe and Bi₂Te₃.", "With spin–orbit coupling a gap in r²SCAN+rVV10 is usually too narrow, unless the bands are inverted, so it needn't be nearer the real one than the gap without."], "caution": "Some of these results are doubtful; see the notes after them.", "structure": {"cell": {"a": 4.781, "b": 9.22, "c": 7.907}, "sites": [["Na", "2a", 0, 0.1682, 0], ["Na", "2b", 0.5, 0.0806, 0.3183], ["Ca", "2a", 0, 0.4437, 0.3647], ["Mg", "2b", 0.5, 0.3126, 0.7042], ["Bi", "2a", 0, 0.159, 0.6007], ["Bi", "2b", 0.5, 0.381, 0.0794]], "relaxed_in": "r²SCAN+rVV10", "starting_structure": "a calculated one, made by putting other elements into a structure from the Materials Project or the Crystallography Open Database and relaxing it with the learned potential PET-OMat"}, "values": {"r²SCAN_gap_without_the_coupling_eV": 0.64, "r²SCAN_gap_with_the_coupling_eV": 0.19, "valence_top_at": "near k = (0.01, 0, 0)", "conduction_bottom_at": "Γ", "valence_spin_splitting_meV": 9, "valence_spin_splitting_coefficient_α_eV_Å": 0.64, "conduction_spin_splitting_meV": 0, "conduction_spin_splitting_coefficient_α_eV_Å": 0.16}, "ground_state": {"method": "r²SCAN+rVV10", "program": "dft", "energy_above_hull_meV_per_atom": 0, "magnetic_order": "none"}, "notes_on_the_results": {"notes": ["In so narrow a gap the coupling may have inverted the bands, which this calculation doesn't check.", "Without the coupling, the valence edge at Γ has three levels within 336 meV. With it, the second pair of levels there lies 208 meV lower than the first, and the third 922 meV lower. The closest fit to one threefold level has a split-off energy of 783 meV. That doesn't count as a value, since levels so far apart may be unrelated, and fit by chance.", "Without the coupling, the conduction edge isn't a threefold level that lies clear of the other bands, so it gets no split-off energy.", "Spins at the valence edge: the band's two branches lie 8.6 meV apart. The edge lies 0.007 Å⁻¹ from Γ, where time reversal makes them meet, and 1.7 meV higher than the band there. Near Γ they part by 2αk, with a linear coefficient α of 0.64 eV Å along [1 0 0], 0.09 along [0 1 0], and next to nothing at right angles to both. The spins keep mostly to one axis, along [0 1 0]. Their component along it makes up 99% of their squared length, with each direction of k weighted by its splitting squared. Rashba's pattern makes up 43% of the spins' squared length, with the same weights.", "Spins at the conduction edge: the band's two branches lie within 1 meV of each other. Near Γ they part by 2αk, with a linear coefficient α of 0.16 eV Å along [1 0 0], 0.12 along [0 1 0], and next to nothing at right angles to both. The spins circle round the point at right angles to k, in Rashba's pattern. Their component along any one axis makes up at most 65% of their squared length, with each direction of k weighted by its splitting squared. Rashba's pattern makes up 98% of the spins' squared length, with the same weights."]}, "run_times": {"this_property": ["r²SCAN single point, 2 runs (12 atoms): 16 s (45 k-points) and 36 s (108 k-points) on 4 vCPUs (Intel Xeon).", "r²SCAN single point with band energies (12 atoms, 60 k-points, bands at 87 k-points): 34 s on 16 vCPUs (Intel Xeon).", "r²SCAN single point with band energies, 2 runs (12 atoms, 60 k-points): 15 s (bands at 4 k-points) and 26 s (bands at 7 k-points) on 4 vCPUs (Intel Xeon).", "r²SCAN+SOC single point with band energies (12 atoms, 54 k-points, with a search for the band edges over many further k-points): 1.7 min on 16 vCPUs (Intel Xeon).", "Together these used 42 vCPU-minutes."]}}